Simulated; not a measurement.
{"formula": "In2SnO5", "space_group": "Cmcm", "property": "point defect", "of": {"defect": "Mg on In's site"}, "method": {"name": "r²SCAN supercell at one k-point, searched from several starting structures in PBEsol, relaxed in VASP, given its energies by single points in our DFT code, corrected for its size, and set against HSE06's band edges", "program": "VASP 6.6.1 for the supercells' structures, with our DFT code for their energies, our DFT code for the band edges and the permittivity, and pydefect 0.10.1 for the correction", "known_error": "Twenty-four acceptors' levels were 0.26 eV from measured ones on average, and mostly too deep, and localised holes were up to 0.8 eV too deep; formation energies were 0.5 eV off for Schottky and Frenkel pairs, nearly all in halides, and a like calculation of neutral oxygen vacancies was 0.8 eV off. All those tests but the oxygen vacancies' had VASP's energies for the supercells, and not our DFT code's. The cells weren't relaxed again in our DFT code, which would usually change the energies only slightly. A capture's relaxation and emission peak are more sensitive to that."}, "notes": ["Charges from +3 to −1 were calculated, in a supercell of 80 atoms whose images lie 10.5 Å apart. There, at one mean-value k-point, away from Γ, VASP relaxed 15 defect structures with PBEsol, and then, with r²SCAN, the best at each charge that the defect held. A relaxation stops, often at its first step in the second functional, once it is predicted to gain under 4 meV more in the first or 8 meV in the second, and that gain is counted. One that runs out of steps may have up to 50 meV left. The size correction (after Kumagai and Oba) uses a static permittivity of 8.4 to 12.8 by axis.", "The remaining notes are on the crystal's structure and ground state.", "The gap of an oxide of Zn, Cd, In or tetravalent Sn in r²SCAN is often half the real one."], "caution": "Some of these results are doubtful; see the notes after them.", "values": {"host_band_gap_eV": 2.92, "stable_charges": null, "transition_levels": [{"charges": "+2/+1", "above_valence_band_eV": null, "below_conduction_band_eV": null}, {"charges": "+1/0", "above_valence_band_eV": null, "below_conduction_band_eV": null}, {"charges": "0/-1", "above_valence_band_eV": 1.27, "below_conduction_band_eV": 1.65, "kind": "hole localised at the defect"}], "formation_energy_with_fermi_level_at_valence_band_top_eV": {"+2": null, "+1": null, "0": 1.68, "-1": 2.96}, "formation_energy_with_fermi_level_in_mid_gap_eV": 1.5, "growth_for_these_energies": {"favours_the_defect": "most", "chemical_potentials_from_elements_at_0_K_eV": {"Mg": -4.88, "In": -2.98}, "in_equilibrium_with": ["the phases into which the crystal would decompose, in its place", "O₂ gas at 1000 K and 1 bar", "solid In₂O₃ from the Materials Project", "solid SnO₂ from the Materials Project", "solid Mg₂SnO₄ from Alexandria"]}, "unpaired_electrons": {"+2": null, "+1": 0, "0": 1, "-1": 0}, "capture_of_a_carrier": {"charge_before": 0, "captures": "electron", "zero_phonon_line_eV": 1.65, "relaxation_energy_eV": 1.06, "mean_phonon_energy_meV": 51, "huang_rhys_factor": 20.8, "classical_barrier_to_nonradiative_capture_eV": 0.08, "emission_peak_if_radiative_eV": null, "emission_width_at_300_K_eV": null}}, "structure": {"cell": {"a": 4.019, "b": 10.726, "c": 10.5}, "sites": [["Sn", "4c", 0, 0.182, 0.25], ["In", "8f", 0, 0.1379, 0.5668], ["O", "4c", 0, 0.7451, 0.25], ["O", "8f", 0, 0.0503, 0.1158], ["O", "8f", 0, 0.2995, 0.0866]], "relaxed_in": "r²SCAN", "starting_structure": "a guess, made by putting other elements into a known structure and scaling its cell"}, "ground_state": {"method": "r²SCAN", "program": "our DFT code", "energy_above_hull_meV_per_atom": 58, "magnetic_order": "none"}, "notes_on_the_results": {"notes": ["Aligned by the mean electrostatic potential, HSE06's valence-band top lies 0.70 eV below r²SCAN's, and its conduction-band bottom 0.23 eV above r²SCAN's, whose gap is 2.00 eV with the supercell's settings. These values leave out spin–orbit coupling, which hardly changes the ground state's gap. Unless it is said below, a deep level stays put while those edges move, so its depth changes by that edge's shift.", "The formation energies and levels are from single points in our DFT code with r²SCAN, at the same k-point, on the structures that VASP relaxed: the perfect cell's and the defect's at charges of +2, +1, 0 and −1, and also as the trapped hole distorts it. The elements' energies are our DFT code's too, as the chemical potentials are. The structures, the spins, the orbitals that decide which states count and the relaxation that follows a capture are VASP's. So are r²SCAN's own gap and band edges above, and the energy by which the perfect crystal traps a carrier, which therefore compares only roughly with the energies here.", "At the level (0/−1) the hole is localised on a single O (one with 1 In, 1 Mg and 1 Sn neighbours). Its energy is taken from the orbital that it empties, in the distorted cell with that orbital filled, since r²SCAN would spread it out, and moves with the valence-band top from r²SCAN to HSE06.", "At a charge of −1, it has 6 O at 2.01 to 2.43 Å, where In had 6 O at 2.08 to 2.37 Å. At a charge of +2, with one unpaired electron and 94% of the atoms' spin on two O, it has 6 O at 1.99 to 2.16 Å, where In had 6 O at 2.08 to 2.37 Å, and lies 0.5 Å off the site, and one O atom has moved 1.4 Å off its site, and two O have formed a bond of 1.37 Å. At a charge of 0 the defect has the localised hole. 88% of its orbital is on one O. The O's bond to Sn, of 1.98 Å, lengthens by 0.14 Å, its bond to Mg, of 2.01 Å, lengthens by 0.12 Å, and its bond to In, of 2.13 Å, lengthens by 0.15 Å.", "These energies put the crystal 58 meV per atom above its competing phases of other formulas, so it is taken as level with them, which narrows the chemical potentials' range or fixes them.", "At a charge of 0 the defect can capture an electron from the conduction-band bottom, which frees 1.65 eV. The atoms then move, by 2.3 amu^½ Å in mass-weighted distance, and give 1.06 eV to phonons, so the emission peaks at 0.59 eV. Of that relaxation, 0.30 eV is the correction for the cell's size, mostly for the ions' polarisation beyond it. The motion and its forces are only those within the cell. By the forces that set off that motion, the phonons' mean energy is 51 meV, and so the Huang–Rhys factor is 21. That makes the band 0.55 eV wide at half its height in the cold, and 0.63 eV at 300 K. The two states' parabolas cross 0.08 eV up, which is the classical barrier to capture without light. Any error in HSE06's gap passes into these energies. Stiff modes rule the phonons' mean energy, so the Huang–Rhys factor is a lower bound. By these energies so much of what the capture frees goes to phonons that it would hardly give light, so its peak and width are only for information. In our tests in GaN, this method's emission peaks were 0.15 to 0.9 eV too low.", "The closed shell at a charge of +1 came out unstable beside a stable open one, from whose structure it wasn't started. So a lower form or spin of it may have been missed, and its energy and levels aren't settled. By this method a hole also traps itself in the perfect crystal, by 0.49 eV, so no more than the rest of its depth binds it to the defect.", "These numbers aren't settled, and are only for information. With the Fermi level at the valence-band top, the formation energy came out at 1.49 eV at a charge of +1.", "O₂ is taken as no richer than at 1000 K and 1 bar, and all else is at 0 K. No growth is in equilibrium with so unstable a crystal. Its own atoms' chemical potentials are on average 0.06 eV higher than those that are used, and one element's may be many times that, which would shift the formation energies, but not the levels.", "Its structure at a charge of +1 isn't described here, and may differ by bonds that are broken or made. Only the nearest neighbours are listed, so longer bonds may be left out. HSE06 often makes so wide a gap too narrow, by a few tenths of an eV or, in the widest, by over 2 eV, so levels may lie further from one edge or both than is given, and one just inside the true gap may be missed. The edges' error also passes into the formation energies of charged states, and of those with a shallow or localised carrier.", "With two or more holes, this defect may have a lower structure than the search found, since two O atoms can then bond, and not every pair was tried. So the values that this is likeliest to change aren't given, and the others are for the structures that were found."]}, "run_times": {"this_property": ["Our DFT code, r²SCAN single point (16 atoms, 48 k-points): 8 s on 4 vCPUs (AMD EPYC).", "Our DFT code, HSE06 single point with band energies (16 atoms, 81 k-points, bands at 3 k-points): 2.0 min on 16 vCPUs (AMD EPYC).", "Our DFT code, r²SCAN single point with band energies (16 atoms, 96 k-points, bands at 4 k-points): 9 s on 4 vCPUs (AMD EPYC).", "Our DFT code, r²SCAN DFPT Γ-point phonons, permittivity and Born charges with their ground state (16 atoms, 80 k-points, further k-points of its own for the field's response): 72 s on 16 vCPUs (AMD EPYC).", "pydefect, finite-size charge corrections, 25 runs: 2 to 3 s each on 4 vCPUs (AMD EPYC), summing to 62 s.", "Our DFT code, r²SCAN single point, 6 runs (80 atoms, 1 k-point): from 29 s (charged cell) to 73 s (spin-polarised) on 4 vCPUs (Intel Xeon), summing to 4.9 min.", "Our DFT code, r²SCAN single point with band energies (16 atoms, 96 k-points, bands at 15 k-points): 22 s on 4 vCPUs (Intel Xeon).", "Its runs, timed or not, include those on the perfect crystal, and any on an element, but not those behind its hull of competing phases."]}}